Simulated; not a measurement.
{"reaction": "AlMe2Cl + HF → AlMeFCl + CH4", "what": "Exchange of Me in chlorodimethylaluminium (DMAC) with HF, in the gas", "ligands": {"Me": "methyl"}, "about": "Each species is calculated as one uncharged molecule in vacuum, in its lowest form found, whatever its form in a real solid, liquid or vapour. Molecules are chosen to fill series, and some have never been made.", "series": ["Exchange of Me in MMe2Cl with HF, in the gas", "Exchange of Me in AlMe2Z with HF, in the gas", "Exchange of Me in AlMe2Cl with a co-reactant, in the gas"], "method": {"program": "The DFT code, in Gaussian basis sets, with all electrons and scalar relativity (X2C).", "structures": "Shapes, conformers and spins were searched with the learned potential OrbMol-v2. The lowest few of each spin were then relaxed in PBE0-D3(BJ), which also gave the harmonic vibrations. That used x2c-TZVPPall on C and H, and the energies' basis on other atoms.", "energies": "Single points on those structures, each with a search for lower electronic states, in x2c-TZVPPall (quadruple zeta from K on) with added diffuse functions, and with no counterpoise correction. Open shells are unrestricted, and so is a singlet where that lowers it. Each species has the spin that is lowest in ωB97M-V, which is the main method. ωB97M(2) is a double hybrid.", "CCSD(T)": "On restricted Hartree–Fock orbitals, in x2c-TZVPPall, plus MP2's change on going to x2c-QZVPPall with added diffuse functions. Hf to Hg instead have cc-pwCVTZ-PP and cc-pwCVQZ-PP, with core potentials. The valence is correlated, with any shells just under it, and the rest is frozen. It isn't extrapolated to a complete basis.", "thermal_terms": "An ideal gas at 1 bar, of rigid rotors with PBE0-D3(BJ)'s unscaled harmonic vibrations. The entropy of modes under about 100 cm⁻¹ is damped by Grimme's formula. Only one conformer counts, so entropies and free energies of floppy molecules are rough. All the methods share these terms, and the spin–orbit shift.", "charges_and_bond_orders": "Intrinsic charges and spin populations come from the DFT code's own form of intrinsic atomic orbitals, and bond orders are Wiberg–Mayer indices in similar orbitals.", "spin_orbit_coupling": "Only degenerate radicals' first-order lowering is counted, from their PBE0 orbitals, or for a free atom from the DFT code's built-in PBE atom."}, "check_against_measurements": "On 30 measured exchange enthalpies (nearly all the mean, per ligand, of replacing all of a centre's halides, methyls or hydrides with HF or water), ωB97M-V is off by a mean of 5 kJ/mol (11%), and passes the marks that were set beforehand. Its changes between like molecules are 19% off, and 58 of the 58 clear ones have the right sign. The other methods' mean errors are PBE0-D3(BJ) 15% on 32, r²SCAN-D4 10% on 32, ωB97M(2) 9.7%, CCSD(T) 7.6%. Cases that the two ωB97M functionals were probably fitted to don't count for those.", "check_of_the_search": "Of 139 random reactions that were searched again, with 2.5 times the effort and other random starts, 0 of 263 species and 2 of 32 saddles came out over 4 kJ/mol lower. The largest fall in a barrier was 41 kJ/mol (13%). The reaction enthalpies moved by a mean of 0.1 kJ/mol (0.04%). That leaves out 1 whose repeat hadn't ended.", "products_less_reactants": {"enthalpy_at_298_K_kJ_per_mol": {"ωB97M-V": -179.6, "PBE0-D3(BJ)": -172.2, "r²SCAN-D4": -185.7, "ωB97M(2)": -181.0, "CCSD(T)": -184.1}, "agreement": "The 5 values agree on its sign. They span 13 kJ/mol, or 7% of ωB97M-V's.", "its_parts_kJ_per_mol": {"ωB97M-V electronic energy": -184.2, "spin–orbit shift": 0.0, "PBE0-D3(BJ) zero-point energy": 6.9, "heating to 298 K": -2.3}, "PBE0-D3(BJ)_entropy_at_298_K_J_per_mol_K": -6, "ωB97M-V_Gibbs_energy_at_1_bar_kJ_per_mol": {"298 K": -178, "500 K": -177, "700 K": -175}, "D3(BJ)_dispersion's_part_of_PBE0's_value_kJ_per_mol": 3.5}, "barrier": {"path": "One step, in the reactant's spin, in which one molecule of the co-reactant binds to the centre, and passes a hydrogen to the leaving ligand's donor atom. No other mechanism was searched, and one may be faster. Any complex of the two reactants isn't calculated here. Where a Lewis acid meets a base such as NH3 or H2O, the barrier from their complex can be higher by 100 kJ/mol or more.", "search": "It's the lowest found in 16 tries with the learned potential OrbMol-v2, refined in PBE0-D3(BJ). It was followed downhill to both sides in PBE0-D3(BJ) too.", "check_against_measurements": "This kind of step is unchecked, as the check had no such case. A check on 9 measured activation energies (of β-hydride elimination from alkyls of B, Al and Ga, and of the decay of SiH4, Si2H6 and GeH4) missed its marks, as only 5 gave a saddle in PBE0. With ωB97M-V added for such saddles, 9 of the same cases give one, and ωB97M-V is off by a mean of 10 kJ/mol (6.3%), and most on Si2H6, whose saddle lies under its products. Its changes between like molecules are 83% off, and too few are clear for a verdict.", "notes": ["The saddle lies below the separate reactants, which first bind to each other."], "from_the_separate_reactants_to_the_saddle_without_tunnelling": {"enthalpy_at_298_K_kJ_per_mol": {"ωB97M-V": -22.3, "PBE0-D3(BJ)": -27.0, "r²SCAN-D4": -37.3, "ωB97M(2)": -17.1, "CCSD(T)": -16.9}, "agreement": "The 5 values agree on its sign. They span 20 kJ/mol, or 92% of ωB97M-V's.", "its_parts_kJ_per_mol": {"ωB97M-V electronic energy": -18.7, "spin–orbit shift": 0.0, "PBE0-D3(BJ) zero-point energy": 2.3, "heating to 298 K": -5.9}, "PBE0-D3(BJ)_entropy_at_298_K_J_per_mol_K": -143, "ωB97M-V_Gibbs_energy_at_1_bar_kJ_per_mol": {"298 K": 20, "500 K": 49, "700 K": 78}, "D3(BJ)_dispersion's_part_of_PBE0's_value_kJ_per_mol": -5.1}, "saddle_in_PBE0-D3(BJ)": {"imaginary_wavenumber_cm⁻¹": 508, "breaking": [{"bond": "F–H", "length_Å": 1.046, "order": 0.49}, {"bond": "Al–C", "length_Å": 2.049, "order": 0.56}], "forming": [{"bond": "C–H", "length_Å": 1.609, "order": 0.23}, {"bond": "Al–F", "length_Å": 1.939, "order": 0.28}], "moving_hydrogen's_intrinsic_charge_e": 0.43, "centre's_intrinsic_charge_e": 1.18, "atoms_Å": "Al 0.000 0.000 0.000; C -1.908 -0.008 0.310; H -2.147 -0.463 1.275; H -2.428 -0.590 -0.455; H -2.328 1.001 0.308; C 1.164 1.402 0.936; H 0.509 1.942 1.623; H 1.830 2.170 0.512; H 1.844 0.767 1.510; Cl 1.022 -1.825 -0.295; F 0.450 1.135 -1.506; H 0.921 1.507 -0.650"}}, "rates": {"method": "Transition-state theory for this one path, with no tunnelling or recrossing, for a free precursor molecule in 100 Pa of the co-reactant. It's capped where the step or its reverse would outrun the collisions of hard spheres 5 Å across. Where the two bind by over about 90 kJ/mol, most of the precursor can be held as their complex, and reacts more slowly than this. It's the forward rate alone, in the high-pressure limit, so a small molecule at a reactor's pressure can be far slower, and a surface far faster. The rates aren't checked against measurements, and an error of 10 kJ/mol changes one 8-fold at 300 °C. The methods share their entropies, whose error can be tenfold too, and isn't in the spread.", "200 °C": {"log10_of_the_rate_per_s": {"ωB97M-V": 5.0, "PBE0-D3(BJ)": 5.5, "r²SCAN-D4": 6.7, "ωB97M(2)": 4.4, "CCSD(T)": 4.4}, "spread_across_methods_in_powers_of_ten": 2.3, "in_ωB97M-V": {"set_by": "the saddle", "ΔH_kJ_per_mol": -23, "log10_of_the_prefactor_of_exp(−ΔH/RT)_per_s": 2.4}}, "300 °C": {"log10_of_the_rate_per_s": {"ωB97M-V": 4.6, "PBE0-D3(BJ)": 5.1, "r²SCAN-D4": 6.0, "ωB97M(2)": 4.2, "CCSD(T)": 4.2}, "spread_across_methods_in_powers_of_ten": 1.9, "in_ωB97M-V": {"set_by": "the saddle", "ΔH_kJ_per_mol": -24, "log10_of_the_prefactor_of_exp(−ΔH/RT)_per_s": 2.5}}, "400 °C": {"log10_of_the_rate_per_s": {"ωB97M-V": 4.4, "PBE0-D3(BJ)": 4.8, "r²SCAN-D4": 5.6, "ωB97M(2)": 4.0, "CCSD(T)": 4.0}, "spread_across_methods_in_powers_of_ten": 1.6, "in_ωB97M-V": {"set_by": "the saddle", "ΔH_kJ_per_mol": -24, "log10_of_the_prefactor_of_exp(−ΔH/RT)_per_s": 2.6}}}, "species": [{"species": "AlMe2Cl", "name": "chlorodimethylaluminium (DMAC)", "formula": "C2H6AlCl", "spin": "singlet", "starts_relaxed": {"by the learned potential": 16, "by DFT, until clearly higher": 1}, "in_PBE0-D3(BJ)": {"bonds_to_the_centre": [{"ligand": "Me", "count": 2, "distances_Å": {"Al–C": 1.941}, "bond_order": 0.83, "relaxed_force_constant_N_per_m": 238, "ligand's_intrinsic_charge_e": -0.37}, {"ligand": "Cl", "count": 1, "distances_Å": {"Al–Cl": 2.114}, "bond_order": 0.94, "relaxed_force_constant_N_per_m": 235, "ligand's_intrinsic_charge_e": -0.39}], "angles_degrees": {"C–Al–C": [128], "C–Al–Cl": [116]}, "centre's_charge_e": {"intrinsic": 1.14, "Bader": 2.31}, "dipole_moment_D": 2.12, "highest_filled_level_eV": -7.92, "orbital_gap_eV": 7.22, "zero_point_energy_kJ_per_mol": 189.9, "entropy_at_298_K_J_per_mol_K": 350, "strongest_harmonic_infrared_bands_[cm⁻¹,km/mol]": [[454, 36], [693, 64], [722, 99], [748, 165], [1220, 48]], "atoms_Å": "Al 0.000 0.000 0.000; C -1.931 0.052 -0.186; H -2.400 -0.671 0.487; H -2.225 -0.234 -1.200; H -2.353 1.036 0.026; C 1.180 1.457 0.505; H 0.649 2.398 0.658; H 1.944 1.617 -0.261; H 1.714 1.215 1.428; Cl 0.928 -1.859 -0.391"}}, {"species": "HF", "name": "hydrogen fluoride", "formula": "HF", "smiles": "F", "spin": "singlet"}, {"species": "AlMeFCl", "name": "chlorofluoro(methyl)aluminium", "formula": "CH3AlClF", "spin": "singlet", "starts_relaxed": {"by the learned potential": 24, "by DFT, until clearly higher": 3}, "in_PBE0-D3(BJ)": {"bonds_to_the_centre": [{"ligand": "Me", "count": 1, "distances_Å": {"Al–C": 1.926}, "bond_order": 0.84, "relaxed_force_constant_N_per_m": 251, "ligand's_intrinsic_charge_e": -0.35}, {"ligand": "F", "count": 1, "distances_Å": {"Al–F": 1.645}, "bond_order": 0.65, "relaxed_force_constant_N_per_m": 460, "ligand's_intrinsic_charge_e": -0.6}, {"ligand": "Cl", "count": 1, "distances_Å": {"Al–Cl": 2.088}, "bond_order": 0.96, "relaxed_force_constant_N_per_m": 262, "ligand's_intrinsic_charge_e": -0.38}], "angles_degrees": {"C–Al–Cl": [123], "C–Al–F": [121], "Cl–Al–F": [116]}, "centre's_charge_e": {"intrinsic": 1.34, "Bader": 2.4}, "dipole_moment_D": 2.21, "highest_filled_level_eV": -9.05, "orbital_gap_eV": 8.13, "zero_point_energy_kJ_per_mol": 104.2, "entropy_at_298_K_J_per_mol_K": 332, "strongest_harmonic_infrared_bands_[cm⁻¹,km/mol]": [[210, 55], [663, 38], [674, 42], [720, 130], [866, 160]], "atoms_Å": "Al 0.000 0.000 0.000; C -0.082 -1.506 -1.197; H -0.842 -1.358 -1.966; H 0.880 -1.690 -1.678; H -0.353 -2.409 -0.643; F 1.419 0.470 0.687; Cl -1.684 1.113 0.532"}}, {"species": "CH4", "name": "methane", "formula": "CH4", "smiles": "C", "spin": "singlet"}], "run_times": ["search over shapes, conformers and spins, with the learned potential OrbMol-v2, 4 runs (2 to 10 atoms): 10 to 69 s each on 4 vCPUs (AMD EPYC).", "PBE0-D3(BJ) relaxations and vibrations, in the DFT code, 4 runs (2 to 10 atoms): 4 to 74 s each on 4 vCPUs (AMD EPYC).", "single points in four functionals, with PBE0's charges and bond orders, in the DFT code, 5 runs (2 to 12 atoms): 9 to 35 s each on 4 vCPUs (AMD EPYC).", "CCSD(T) in a triple-zeta basis, and MP2 in a quadruple-zeta one, in the DFT code, 2 runs (7 to 10 atoms): 9 to 15 s each on 8 vCPUs (AMD EPYC).", "CCSD(T) in a triple-zeta basis, and MP2 in a quadruple-zeta one, in the DFT code, 2 runs (2 to 5 atoms): 3 to 5 s each on 4 vCPUs (AMD EPYC).", "search for the saddle point, with the learned potential OrbMol-v2 (12 atoms): 105 s on 4 vCPUs (Intel Xeon).", "PBE0-D3(BJ) saddle search and vibrations, in the DFT code (12 atoms): 135 s on 4 vCPUs (AMD EPYC).", "CCSD(T) in a triple-zeta basis, and MP2 in a quadruple-zeta one, in the DFT code (12 atoms): 21 s on 16 vCPUs (AMD EPYC)."]}